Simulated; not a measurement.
{"title": "CF₄ breaking its C–F bond, on bare C54-TiSi₂(001)", "sort": "an etchant's dissociation", "process": "chemical etching, by neutral molecules or atoms in a vacuum, with no ions, light or solvent", "equation": "the surface + CF₄(g) → CF₃ (on 1 Si and 1 Ti) + F (on 1 Ti)", "notation": "A star marks an atom that is bound to the rest of the solid, a dot a dangling bond, and (g) one molecule or atom in the gas.", "surface": "bare C54-TiSi₂(001).", "molecules": ["CF₄, carbon tetrafluoride"], "series": [{"series": "A molecule breaks one of its bonds on a bare surface (the surface: bare C54-TiSi₂(001))", "what_changes": "the etchant", "here": "CF₄"}, {"series": "A molecule breaks one of its bonds on a bare surface (the etchant: CF₄)", "what_changes": "the surface and its site", "here": "bare C54-TiSi₂(001)"}], "method": {"slab": "The slab was cut from the bulk crystal, with 4 atomic layers. The lowest 2 are held at the bulk's places. For this record DFT relaxed all but the 48 held atoms of the slab's 96 (Ti₃₂Si₆₄), in a periodic cell of 12.55 by 12.62 Å at 98° (1.57 nm²) that is 25 Å high.", "dft": "Plane-wave PAW DFT, with a cutoff of 570 eV (around which the plane waves fade out), a 3×3 mesh of k-points centred on Γ, Gaussian smearing of 0.2 eV and a dipole correction. Each gas is one molecule in a box, at the same cutoff. Structures were converged on r²SCAN+rVV10's own forces, to 0.03 eV/Å unless a doubt says otherwise, by our optimiser, in which a learned potential only chooses the next point. Each energy is then a single point with a search for lower electronic states, magnetic ones included. The values in rev-vdW-DF2 and RPBE are such single points on r²SCAN+rVV10's structures, and not those methods' own minima or saddles. RPBE has no dispersion term, so can put a state that dispersion binds, as it does a large adsorbed molecule, far too high.", "search": "Paths were searched with the potential PET-MAD (PET-MAD-S 1.6, learned from r²SCAN without spin), with D3(BJ) added. From 16 choices of reacting atoms it relaxed 102 poses with the bonds half made, tried to climb from 16 of them to saddles, and drove the bonds from 10 other starts, and found 13 paths, repeats included. The choices were of these sorts: with only F drawn to Si; with only F drawn to Ti; with F drawn to Si and C to Si; with F drawn to Ti and C to Si; with F drawn to Si and C to Ti. 4 of the lowest paths were then tried in DFT. The record gives one that runs downhill from the gas if there is one, and otherwise the lowest, preferring those without side reactions. Each saddle has a negative curvature in DFT, and was followed down on both sides. A lower path, or another reaction altogether, may exist. Any barrier between the gas and the path's start wasn't searched for in DFT. Beside those counts, a second search from 40 new starts, with another learned potential, offered DFT no further path. The lowest product was sought from poses of the whole gas, and then by 394 relaxations in another learned potential, with the fragments set down at random sites or as in like cases' products. DFT relaxed 4 of the forms that those searches gave. The times that are listed leave out those searches' runs on the potentials.", "zero_point_terms": "They are harmonic, from the vibrations of 8 atoms at and around the reacting bonds, with all the others held.", "warnings": "The optimiser's points go through the program's interface for dynamics, which can warn of a trajectory's energy whenever the search jumps to an unrelated structure. A real change of electronic state at a given structure shows against its single point, and is then listed as a doubt."}, "known_errors": ["This sort of step hasn't been checked against measurements. Where 17 saddles from the same search were set against experiments, mostly for small molecules on silicon and metals, r²SCAN+rVV10's energy from the gas was off by 0.38 eV on average (70% of their mean size), and too low in 16. In a related check of 14 measured bonds of H, O, Cl and I atoms to metals, r²SCAN+rVV10 overbound by a mean 12% (28% in the four with a halogen), where RPBE erred by 5%.", "In a random 44 steps with a whole barrier, a harder search from another seed moved that by a mean 0.04 eV (3%), and lowered no highest saddle by over 0.05 eV, but in two it found only a barrier 0.3 or 0.5 eV (5 or 48%) higher. Of eight with a partial or stray path, it lowered one by 1.05 eV (75% of those barriers' mean). Of 11 with no barrier, it gave a saddle in one. ", "Energies are electronic ones, extrapolated to no smearing, with no zero-point, thermal or entropy terms and no spin–orbit coupling. They hold for this slab and coverage, and the slab's size wasn't varied for this case."], "doubts": ["Some of these results are doubtful; see the notes after them."], "reacting_bonds": {"mechanism_searched": "One C–F bond parts. The halves were drawn towards open atoms of the surface, but are free to end anywhere, or to part further.", "site_and_mechanism": "with F drawn to Ti and C to Si", "bonds_to_break": ["F98–C97"], "pairs_that_the_search_drew_together": ["Ti73–F98", "Si93–C97"]}, "outcome": "One saddle was found on the path. The lowest product found with no other bond of the gas parted is another form of CF₃ (on 1 Si and 1 Ti) + F (on 1 Ti).", "values": [{"quantity": "barrier", "definition": "The energy of the saddle less that of the path's start.", "eV": null, "withheld_because": ["The single point of the saddle, whose energy is the one used, lies 0.37 eV below the run that made its structure, so the two are probably in different electronic states."]}, {"quantity": "saddle's energy from the gas", "definition": "The energy of the saddle less that of the reactants apart. It's negative where the saddle lies below the gas's level.", "eV": null, "withheld_because": ["The single point of the saddle, whose energy is the one used, lies 0.37 eV below the run that made its structure, so the two are probably in different electronic states."]}, {"quantity": "reverse barrier", "definition": "The energy of the saddle less that of the path's end.", "eV": null, "withheld_because": ["The single point of the saddle, whose energy is the one used, lies 0.37 eV below the run that made its structure, so the two are probably in different electronic states."]}, {"quantity": "largest rise", "definition": "Each method's own largest rise from one state to a later one, between the reactants and the products, among the states that it calculated. In r²SCAN+rVV10 it's from the path's start to the saddle.", "eV": null, "withheld_because": ["The single point of the saddle, whose energy is the one used, lies 0.37 eV below the run that made its structure, so the two are probably in different electronic states."]}, {"quantity": "adsorption energy", "definition": "The energy of the path's start less that of the reactants apart. It's negative where the gas binds, before it reacts. Only places near the reacting sites were searched.", "eV": {"r²SCAN+rVV10": -0.31, "rev-vdW-DF2": -0.22, "RPBE": 0.17}, "agreement": "The slab's 2 methods with dispersion agree on the sign, and span 0.09 eV, or 29% of r²SCAN+rVV10's value. RPBE, without dispersion, has the opposite sign to r²SCAN+rVV10.", "zero_point_term_to_add_eV": {"r²SCAN+rVV10": 0.01}}, {"quantity": "reaction energy", "definition": "The energy of the path's end less that of the reactants apart. It's negative where the step releases energy. The product is the minimum in which this path ends, and may not be the lowest.", "eV": {"r²SCAN+rVV10": -2.67, "rev-vdW-DF2": -2.57, "RPBE": -1.81}, "agreement": "The slab's 2 methods with dispersion agree on the sign, and span 0.10 eV, or 4% of r²SCAN+rVV10's value. RPBE, without dispersion, has the same sign as r²SCAN+rVV10.", "zero_point_term_to_add_eV": {"r²SCAN+rVV10": -0.04}}, {"quantity": "reaction energy to the lowest product found", "definition": "The energy of the same bond's splitting, to the lowest product of a separate search over sites and conformers, which a learned potential proposed and DFT relaxed. No path to that product was calculated. This case's series take this value. In it C97 is bonded to F100, F99, F101 and Si90; F98 is bonded to Ti77.", "eV": {"r²SCAN+rVV10": -2.82, "rev-vdW-DF2": -2.7, "RPBE": -2.0}, "agreement": "The slab's 2 methods with dispersion agree on the sign, and span 0.12 eV, or 4% of r²SCAN+rVV10's value. RPBE, without dispersion, has the same sign as r²SCAN+rVV10."}], "notes": ["No rate is given, since the barrier or the vibrations that were calculated don't support one."], "states": {"about": "All of these are r²SCAN+rVV10's, unless a key names another method. An atom's number is its place in the cell, and a bonded neighbour is any atom within about 1.3 times the sum of the covalent radii, which at a saddle can be a mere contact. Energies count from the surface before the step, with any arriving gas far away. An imaginary wavenumber is from DFT's curvature along a direction that the optimiser's model gave, so its size is a lower limit. Bader's charges are left out where their basins were doubtful, and on a slab with covalent bonds between like atoms, where their signs can mislead. Löwdin's are on another scale, and are too positive by the electrons that their orbitals miss, as their mean shows. Atoms' moments are Hirshfeld's. Where a molecule has no bound empty level, its LUMO is a state of its box. A d band's centre is taken from 10 eV below the Fermi level to 5 eV above. The dipole is the whole cell's, and is positive where its positive end is on top.", "in_order": [{"state": "the surface before the step", "is": "a minimum", "bonded_neighbours_Å": {"Ti73": "8 Si at 2.51 to 2.86", "Si93": "Si81 2.51, Si69 2.60, Si87 2.73, Si83 2.83, Ti49 2.55, Ti73 2.70, Ti77 2.80, Ti79 2.80"}, "loewdin_charges_e": {"Ti73": 0.61, "Si93": -0.18, "mean of all atoms": 0.08}, "work_function_eV": 3.84, "d_band_centres_from_the_fermi_level_eV": {"Ti73": 0.67}, "dipole_e_Å": 0.05}, {"state": "the arriving gas", "is": "a molecule of CF₄", "lengths_Å": {"F98–C97": 1.32}, "bonded_neighbours_Å": {"C97": "F99 1.32, F98 1.32, F101 1.32, F100 1.32", "F98": "C97 1.32"}, "loewdin_charges_e": {"C97": 1.2, "F98": -0.23, "mean of all atoms": 0.06}, "homo_lumo_gap_eV": {"r²SCAN+rVV10": 10.81}}, {"state": "the path's start", "is": "a minimum", "energy_eV": -0.31, "lengths_Å": {"F98–C97": 1.36, "Ti73–F98": 2.43, "Si93–C97": 4.08}, "bonded_neighbours_Å": {"Ti73": "F98 2.43, 8 Si at 2.53 to 2.90", "Si93": "Si81 2.53, Si69 2.59, Si87 2.71, Si83 2.86, Ti49 2.55, Ti73 2.70, Ti77 2.79, Ti79 2.80", "C97": "F100 1.31, F99 1.31, F101 1.32, F98 1.36", "F98": "C97 1.36, Ti73 2.43"}, "loewdin_charges_e": {"Ti73": 0.61, "Si93": -0.2, "C97": 1.19, "F98": -0.24, "mean of all atoms": 0.07}, "work_function_eV": 3.61, "dipole_e_Å": 0.24}, {"state": "the saddle", "is": "a saddle", "lengths_Å": {"F98–C97": 1.97, "Ti73–F98": 1.92, "Si93–C97": 3.96}, "imaginary_wavenumber_per_cm": 225, "bonded_neighbours_Å": {"Ti73": "F98 1.92, 8 Si at 2.62 to 2.98", "Si93": "Si69 2.44, Si83 2.69, Si87 2.69, Ti49 2.55, Ti79 2.62, Ti73 2.75, Ti77 2.95", "C97": "F101 1.30, F100 1.31, F99 1.31", "F98": "Ti73 1.92"}, "loewdin_charges_e": {"Ti73": 0.78, "Si93": -0.16, "C97": 0.93, "F98": -0.46, "mean of all atoms": 0.07}, "moments_muB": {"cell": 1.17, "Ti73": 0.15, "Si93": 0.01, "C97": 0.46, "F98": 0.07}, "work_function_eV": 4.04, "dipole_e_Å": -0.13}, {"state": "the path's end", "is": "a minimum", "energy_eV": -2.67, "lengths_Å": {"F98–C97": 3.35, "Ti73–F98": 1.8, "Si93–C97": 2.02}, "bonded_neighbours_Å": {"Ti73": "F98 1.80, 8 Si at 2.64 to 2.96", "Si93": "C97 2.02, Si87 2.60, Si69 2.64, Si83 2.64, Ti49 2.65, Ti79 2.65, Ti77 2.89, Ti73 2.92", "C97": "F101 1.32, F100 1.33, F99 1.51, Si93 2.02", "F98": "Ti73 1.80"}, "loewdin_charges_e": {"Ti73": 0.83, "Si93": 0.0, "C97": 0.63, "F98": -0.45, "mean of all atoms": 0.07}, "work_function_eV": 4.21, "dipole_e_Å": -0.28, "other_bonds_since_the_reactants": "Ti77–F99 formed, and Si81–Si93 parted"}]}, "structures": {"about": "Positions in Å of the reacting groups and the atoms that hold them, with the vacuum along +z. The minima and saddles are r²SCAN+rVV10's. The slab is periodic in its plane, so two bonded atoms may be printed a cell apart.", "the path's start": "Ti73 0.38 2.39 12.43; Ti77 5.04 3.87 12.38; Si93 2.28 4.31 12.46; C97 0.76 2.85 15.94; F98 0.16 2.29 14.85; F99 2.02 2.50 15.95; F100 0.62 4.15 15.88; F101 0.14 2.37 17.01", "the saddle": "Ti73 0.40 2.39 12.55; Ti77 5.03 3.86 12.36; Si93 2.14 4.51 12.37; C97 1.17 3.21 15.98; F98 0.25 2.35 14.46; F99 2.45 3.07 15.75; F100 0.79 4.46 16.00; F101 0.77 2.55 17.03", "the path's end": "Ti73 0.34 2.30 12.57; Ti77 5.03 3.88 12.43; Si93 2.23 4.53 12.59; C97 2.84 4.18 14.49; F98 0.10 2.25 14.35; F99 4.33 3.97 14.45; F100 2.72 5.24 15.29; F101 2.44 3.12 15.17"}, "notes_on_the_results": {"doubts": ["This four-layer slab takes a slight (2×1) distortion, which is calculated and not a measured one. This clean face is metastable. ", "By the path's end, Si81–Si93 parted too. The search didn't ask for that, and the energies include it."]}, "run_times": ["search for the step's paths with the learned potential PET-MAD and D3(BJ) (101 atoms): 2,436 s on 16 vCPUs (AMD EPYC).", "starts for a second search with the learned potential PET-MAD and D3(BJ) (101 atoms): 626 s on 8 vCPUs (AMD EPYC).", "searches for saddles and their ends with a learned potential, and not DFT (101 atoms): 73 s on one shared H100.", "r²SCAN+rVV10 relaxation, with the learned potential PET-MAD choosing the steps, 7 runs (96 to 101 atoms): 211 to 887 s each on 16 vCPUs (AMD EPYC, AMD EPYC 9755, Intel Xeon 6975P-C).", "r²SCAN+rVV10 single point, with a search for lower electronic states, 10 runs (96 to 101 atoms): 783 to 2,813 s each on 16 vCPUs (AMD EPYC, AMD EPYC 9755, Intel Xeon, Intel Xeon 6975P-C).", "r²SCAN+rVV10 relaxation of a molecule in the DFT code, with the learned potential PET-MAD choosing the steps (5 atoms): 15 s on 8 vCPUs (AMD EPYC).", "r²SCAN+rVV10 single point of a molecule in the DFT code, with a search for lower electronic states (5 atoms): 16 s on 8 vCPUs (AMD EPYC).", "r²SCAN+rVV10 search for saddles and their ends in the DFT code, with the learned potential PET-MAD choosing the steps (101 atoms): 6,162 s on 16 vCPUs (AMD EPYC).", "r²SCAN+rVV10 search for saddles and their ends in the DFT code, with the learned potential PET-MAD choosing the steps (101 atoms): 54,057 s on 32 vCPUs (Intel Xeon).", "rev-vdW-DF2 single point, with a search for lower electronic states, 2 runs (96 to 101 atoms): 560 to 882 s each on 16 vCPUs (AMD EPYC, AMD EPYC 9755).", "RPBE single point, with a search for lower electronic states, 2 runs (96 to 101 atoms): 664 to 836 s each on 16 vCPUs (AMD EPYC 9755, Intel Xeon).", "rev-vdW-DF2 single point of a molecule in the DFT code, with a search for lower electronic states (5 atoms): 10 s on 8 vCPUs (AMD EPYC).", "RPBE single point of a molecule in the DFT code, with a search for lower electronic states (5 atoms): 5 s on 8 vCPUs (AMD EPYC).", "rev-vdW-DF2 single points on 3 structures in the DFT code, with a search for lower electronic states (101 atoms): 4,408 s on 32 vCPUs (Intel Xeon).", "RPBE single points on 3 structures in the DFT code, with a search for lower electronic states (101 atoms): 732 s on 32 vCPUs (AMD EPYC).", "r²SCAN+rVV10 force constants by finite differences in the DFT code, 4 runs (96 to 101 atoms): 1,237 to 4,048 s each on 16 vCPUs (AMD EPYC 9755).", "r²SCAN+rVV10 force constants by finite differences in the DFT code (5 atoms): 65 s on 8 vCPUs (AMD EPYC)."]}